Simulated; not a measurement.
{"formula": "Sn2GeTe3", "space_group": "P-3m1", "property": "electronic permittivity and Born charges", "method": {"name": "HSE06 perturbation theory, with the ions held, on the structure from r²SCAN+rVV10", "program": "dft", "known_error": "In our tests of HSE06 on 19 crystals without moments, the electronic permittivity was typically 2% from the measured one, and at worst 35% too low."}, "notes": ["The remaining notes are on the crystal's structure and ground state.", "The ground state's two gaps alone don't show whether spin–orbit coupling has inverted the bands."], "caution": "Some of these results are doubtful; see the notes after them.", "structure": {"cell": {"a": 4.376, "c": 10.744}, "sites": [["Sn", "2d", "1/3", "2/3", 0.3258], ["Ge", "1a", 0, 0, 0], ["Te", "1b", 0, 0, 0.5], ["Te", "2d", "1/3", "2/3", 0.8475]], "relaxed_in": "r²SCAN+rVV10", "starting_structure": "a calculated one from the Materials Project"}, "values": {"electronic_permittivity": null, "refractive_index": null, "principal_refractive_indices": null, "birefringence": null, "reflectance_below_the_gap": null, "electronic_polarisability_Å3_per_formula_unit": null, "electronic_permittivity_tensor": null, "born_charges_e": null}, "ground_state": {"method": "r²SCAN+rVV10", "program": "dft", "energy_above_hull_meV_per_atom": 21, "magnetic_order": "none"}, "notes_on_the_results": {"notes": ["The DFT code puts the error of ε∞ from its k-points at 1.8, or 3.4% of its mean, which is within the 5% that we allow.", "The numbers that follow are only as calculated, and are too unsure to count as results. In HSE06 the least direct gap is under our limit of 0.3 eV, below which the response to a field may not be converged.", "Electronic permittivity ε∞, with the ions held: 52.41 in the plane of a and b and 52.30 along c, with a mean of 52.37. Well below the gap and above the vibrations, the mean gives a refractive index of 7.237, and the birefringence is 0.008, with the lower index for a field along c.", "Born charges in e, as means over directions: Sn +7.90, Ge +8.86 (principal values +7.69, +9.45 and +9.45), Te1 −8.05, Te2 −8.31.", "Where the gap without exact exchange is narrow or closed, as it is here, HSE06's electronic permittivity can be far off.", "Spin–orbit coupling more than halves the gap in r²SCAN+rVV10, so these values, which leave it out, may be far off.", "The structure's stability wasn't tested in HSE06. In r²SCAN+rVV10 a vibration at Γ is imaginary, at 62i cm⁻¹.", "The remaining notes are on the crystal's structure and ground state.", "Learned potentials relaxed some other structures of this formula and put them higher, and DFT didn't calculate them, so one may still be lower.", "In r²SCAN+rVV10, a gap as narrow as this crystal's is often half the real one, or less."]}, "run_times": {"this_property": ["HSE06 single point (6 atoms, 50 k-points): 11 s on 16 vCPUs (Intel Xeon).", "HSE06 DFPT permittivity and Born charges with their ground state (6 atoms, 50 k-points, 1,176-point non-uniform k-mesh for the field's response in a reduced basis, 18-point k-mesh for the exact exchange in that response): 11 min on 32 vCPUs (Intel Xeon).", "Together these used 5.7 vCPU-hours."]}}